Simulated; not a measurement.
{"material": "amorphous Ge₃₆P₇Se₅₁S₆", "nominal_atomic_percent": {"Ge": 36.0, "P": 7.0, "S": 6.0, "Se": 51.0}, "how_its_cells_were_made": "A learned potential (a NEP) cooled 6 melts of about 100 atoms (starting temperature 1200 K) at 0.7 K/ps, under 0.3 GPa, and another, PET-MAD, annealed them. VASP, in r²SCAN+rVV10 without spin, then relaxed each glass's atoms and volume at 0 K. The melts were cooled under a load, which was chosen to bring six trial glasses near their measured densities. So fast a quench leaves more disorder than a real glass has, and the composition may really crystallise or unmix.", "cell": "Number 4 of 6. One cell's values scatter about the glass's.", "atoms_in_the_cell": {"Ge": 36, "P": 8, "S": 6, "Se": 52}, "structure": {"method": "A learned potential's quench, last relaxed in r²SCAN+rVV10 by our DFT code.", "cubic_cell_side_angstrom": 14.129, "positions_angstrom": {"Ge": [[5.05, 0.29, 5.89], [11.13, 1.99, 2.65], [4.2, 9.24, 9.12], [11.36, 8.36, 2.97], [1.52, 11.01, 10.49], [7.68, 3.8, 2.32], [4.9, 3.2, 0.05], [8.2, 3.38, 8.61], [8.14, 0.35, 7.68], [12.52, 12.64, 12.18], [1.53, 0.25, 10.48], [7.09, 6.32, 11.02], [2.02, 2.09, 6.94], [6.2, 6.57, 0.93], [13.4, 2.21, 3.7], [11.1, 11.67, 8.47], [6.49, 7.73, 4.28], [6.32, 6.15, 7.97], [1.96, 13.32, 4.51], [3.17, 6.02, 9.99], [9.17, 9.1, 5.39], [6.33, 9.0, 0.6], [2.69, 2.35, 3.14], [12.19, 9.11, 11.32], [10.04, 13.5, 1.22], [0.25, 3.89, 6.27], [3.11, 13.53, 13.73], [12.74, 5.69, 11.37], [12.45, 11.88, 3.39], [12.29, 8.26, 7.82], [3.1, 10.91, 2.09], [13.22, 7.97, 0.57], [6.46, 11.19, 7.2], [6.88, 1.42, 11.55], [6.95, 12.14, 13.91], [12.66, 2.08, 11.35]], "P": [[8.73, 4.58, 10.51], [0.67, 6.56, 12.16], [4.42, 7.55, 7.42], [4.45, 9.75, 13.54], [13.39, 5.19, 9.14], [5.03, 6.37, 2.91], [4.66, 11.78, 0.26], [0.08, 10.97, 6.48]], "S": [[2.49, 10.38, 8.4], [6.03, 10.37, 9.4], [13.59, 8.81, 9.58], [10.4, 9.47, 7.73], [7.81, 7.36, 8.96], [11.03, 7.59, 0.89]], "Se": [[10.4, 7.08, 4.67], [11.09, 0.35, 11.23], [0.55, 1.33, 12.39], [8.55, 12.33, 8.52], [12.49, 12.28, 5.83], [1.74, 4.68, 11.35], [7.38, 0.52, 5.43], [0.06, 12.85, 9.47], [0.7, 0.46, 2.76], [10.58, 1.55, 0.41], [2.64, 1.98, 9.29], [8.06, 10.07, 13.48], [5.29, 4.85, 9.78], [3.69, 8.03, 11.13], [3.01, 8.72, 0.82], [1.55, 10.98, 4.58], [6.44, 9.76, 2.87], [13.74, 9.63, 13.06], [4.65, 1.99, 12.11], [11.26, 11.85, 0.24], [11.99, 3.89, 12.73], [11.61, 5.97, 7.9], [3.24, 12.9, 11.2], [5.7, 4.31, 3.59], [4.83, 12.99, 7.72], [4.48, 8.72, 5.57], [12.67, 2.1, 5.89], [2.56, 6.28, 7.66], [4.29, 2.51, 6.22], [8.68, 2.92, 12.01], [12.94, 2.96, 9.1], [10.88, 7.19, 11.59], [1.5, 13.89, 6.7], [10.79, 10.99, 11.01], [7.4, 4.5, 6.65], [5.08, 5.41, 13.31], [4.21, 13.64, 3.76], [9.91, 1.87, 7.94], [9.49, 3.28, 3.82], [6.73, 2.02, 1.02], [8.39, 5.7, 1.13], [10.25, 10.43, 3.39], [1.45, 12.05, 0.66], [0.46, 6.05, 0.23], [6.5, 1.58, 9.06], [13.73, 8.64, 2.76], [13.71, 8.74, 6.0], [7.5, 13.24, 11.85], [7.78, 13.09, 1.78], [10.7, 13.87, 3.56], [2.67, 3.05, 0.79], [0.68, 4.13, 3.7]]}}, "density": {"method": "The volume that VASP's r²SCAN+rVV10 gave after the learned potential's quench.", "known_error": "It was about 4% under the measured density in 32 chalcogenide glasses and films.", "g_per_cm3": 4.22}, "thermal_conductivity": {"method": "Calculated by the harmonic theory of Allen and Feldman, in r²SCAN+rVV10 without spin, by our plane-wave PAW DFT code. That relaxed the cell's atoms again at its volume, to 0.003 eV/Å, and found its force constants by perturbation theory, at 300 eV and Γ. They were interpolated to 4×4×4 wavevectors, with the long-ranged forces of the Born charges. A mode's diffusivity sums its couplings to the others by the heat flux, and we gave that sum's delta function a Gaussian's standard deviation of 0.44 meV, which is four spacings of the lower half of the modes. The modes have Bose–Einstein statistics, and the structure is frozen at every temperature. Anharmonicity, the long free paths of sound waves, any electrons' heat and a film's interfaces are left out.", "known_error": "It usually reads low, and it failed its check on changes. For about 35 chalcogenide glasses and films at room temperature, it gave a median of about 0.75 of the measured value, and 0.6 to 1.15 for eight in ten. Most bulk selenides read about 0.7, as did Ge₂Sb₂Te₅, the best-measured film, while one laboratory's films and two Te-rich glasses mostly read high. It followed the changes among bulk Ge–Ga–Se glasses, but among like tellurides it did worse than assuming none. Other temperatures are unchecked, and many such glasses soften or crystallise below 600 K.", "at_300_k_w_per_m_k": 0.169, "along_x_y_and_z_at_300_k_w_per_m_k": [0.14, 0.192, 0.176], "by_temperature_w_per_m_k": {"100 K": 0.15, "150 K": 0.16, "200 K": 0.165, "250 K": 0.168, "300 K": 0.169, "400 K": 0.171, "500 K": 0.172, "600 K": 0.172}}, "dielectric_response": {"method": "Perturbation theory in r²SCAN+rVV10 by our DFT code, on one shifted k-point, with the ions' part from the harmonic modes at Γ. One soft mode can dominate that part in a cell.", "known_error": "These weren't checked against measurements, and defect levels in a quenched cell's gap can inflate them. In 99 chalcogenide cells the electronic constant was a median 6% above that of a method in VASP, and the static one 9%. In this cell, the program warned that the k-points may be too few for this response.", "electronic_dielectric_constant": 8.24, "static_dielectric_constant": 12.3, "mean_born_charges_e": {"Ge": 2.26, "P": 0.05, "S": -1.68, "Se": -1.38}}, "run_times": ["r²SCAN+rVV10 relaxation, perturbation theory with a field and Allen–Feldman sums in our DFT code (102 atoms): 879 s on 16 vCPUs (AMD EPYC)."]}